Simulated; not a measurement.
{"formula": "In2NpSbO8", "space_group": "Cmmm", "property": "Mössbauer parameters", "of": {"nucleus": "237Np"}, "method": {"name": "r²SCAN", "program": "dft", "known_error": "In our tests its isomer shifts missed 6 measured ones by 6 mm/s on average, of a range of 92."}, "notes": ["The parameters are for atoms at rest. They are calculated with harder PAW data than usual. Velocities are for the γ ray of 59.54 keV. The coupling is eQVzz, for the ground level's tabulated quadrupole moment Q of +3886 mb (Stone, IAEA, INDC(NDS)-0833, 2021).", "The isomer shift is against NpAl₂, from the density at the nucleus by a straight line that is fitted to the measured shifts of 6 sites. So few sites, of which only one is in a metal, make the known error itself unsure. The one of Np(VI) was missed by 16 mm/s when it was left out of the fit. We haven't compared this nucleus's calculated couplings with measured ones.", "Spin–orbit coupling is left out, which can move the gradients at and beside In, Np and Sb. In our tests it moved some heavy elements' by next to nothing, and Bi's in Bi₂Se₃ by over half.", "The gradients are those of the magnetic state, whose order, uneven filling of the orbitals or slight distortion can give a site a gradient or an asymmetry that the structure's symmetry forbids.", "The remaining notes are on the crystal's structure and ground state.", "A partly filled 5f shell has several states in r²SCAN, and a calculation can end in one that is up to 0.1 eV per atom above the lowest, with another gap and another ranking of the magnetic orders.", "The ground state's moments on neptunium are the spins alone, without the orbital moments that spin–orbit coupling brings. The real moments on neptunium, and their order, may be quite different, or they may vanish.", "r²SCAN puts the filled 5f levels of neptunium too high and the empty ones too low, so the real gap may be much wider than r²SCAN's, as it was by 1.5 to 2 eV in our tests of three dioxides.", "With spin–orbit coupling a gap in r²SCAN is usually too narrow, so it needn't be nearer the real one than the gap without.", "r²SCAN can choose the wrong magnetic order, or give one to a crystal that really has none."], "structure": {"cell": {"a": 6.723, "b": 6.865, "c": 6.757}, "sites": [["In", "4k", 0, 0, 0.2624], ["Np", "2b", 0.5, 0, 0], ["Sb", "2c", 0.5, 0, 0.5], ["O", "4g", 0.1973, 0, 0], ["O", "4h", 0.2088, 0, 0.5], ["O", "8n", 0, 0.3136, 0.2695]], "relaxed_in": "r²SCAN", "starting_structure": "a calculated one from the Alexandria database"}, "values": {"sites": {"Np": {"isomer_shift_mm_per_s": -34, "quadrupole_coupling_mm_per_s": null}}}, "ground_state": {"method": "r²SCAN", "program": "dft", "energy_above_hull_meV_per_atom": 37, "magnetic_order": "antiferromagnetic"}, "notes_on_the_results": {"notes": ["At Np the calculation gives a quadrupole coupling eQVzz of −137.21 mm/s, from Vzz = −70.1 along c and η = 0.53, with Vzz in 10²¹ V/m².", "No quadrupole coupling is given as a value, since the f shell may be partly filled, and this calculation can't be relied on for which of its orbitals are filled.", "No hyperfine field is given, since at Np it usually comes mostly from the 5f electrons' orbital moment, which needs spin–orbit coupling."]}, "run_times": {"this_property": ["r²SCAN single point with electric field gradients (24 atoms, 128 k-points, spin-polarised, 800 eV cutoff): 2.4 min on 16 vCPUs (Intel Xeon)."]}}